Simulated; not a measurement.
{"formula": "VPd5Zn4", "space_group": "P4/mmm", "property": "orbital make-up of the electronic states", "method": {"name": "r²SCAN, with Löwdin's projections of the states", "program": "our DFT code", "known_error": "In our tests on 61 crystals, our DFT code and VASP agreed within 0.05 eV on a centre and 1 point on a share nine times in ten, but another choice of orbitals often changes a share by 10 to 60% of itself, and typically moves a centre by 0.1 eV, or by 0.3 for an early metal's d and 0.7 for a metal's p."}, "notes": ["Our DFT code projects the states on free atoms' orbitals, made orthogonal by Löwdin's method, and our own script averages over energy, so counts and shares are approximate.", "A shell's centre is the mean energy of the middle 80% of its filled states, over all its element's atoms, and its marks are the means around their 10% and 90% points. Its count includes its share of the bonds, so a formally empty shell has one too.", "In our tests against measurement (in arXiv:1505.05245 and arXiv:2007.11150), r²SCAN put the d states of Zn and Cd 1.6 to 3.2 eV too high.", "Energies are from the Fermi level, and states are counted down to −12 eV, or −17 for V 3d and Zn 3d. A shell may have gaps between its marks, so its centre is a mean and needn't be a level. Weight in a distant band can pull a mark far out, and the centre too.", "Densities of states are of both spins, and are converged to about 5%, except beside narrow peaks and in dips. Those at the Fermi level are averaged over about 0.1 eV, so beside a steep edge they take in its tail.", "The remaining notes are on the crystal's structure and ground state.", "r²SCAN can give a metal moments that are too large, or that the real one lacks, and can choose the wrong order."], "caution": "Some of these results are doubtful; see the notes after them.", "values": {"filled_shells": {"V 3d": {"electrons_per_atom": 3.8, "centre_eV": -1.62, "lower_mark_eV": -4.3, "upper_mark_eV": -0.3}, "Pd 4d": {"electrons_per_atom": 9.5, "centre_eV": -3.4, "lower_mark_eV": -5.4, "upper_mark_eV": -1.9}, "Zn 3d": {"electrons_per_atom": 10.0, "centre_eV": -7.5, "lower_mark_eV": -7.9, "upper_mark_eV": -6.6}}, "states_at_the_fermi_level_per_eV_per_atom": 0.31, "mean_states_per_eV_per_atom_in_ranges_from_the_fermi_level": {"−1.5 to 0 eV": 0.43, "−0.3 to 0 eV": 0.31, "0 to 0.3 eV": 0.33, "0 to 1.5 eV": 0.42}, "shares_at_the_fermi_level_percent": {"V 3d": 36, "Pd 4d": 22, "Zn 3d": 1, "the rest": 41}, "states_at_the_fermi_level_per_eV_per_atom_of_its_element": {"V 3d": 1.12, "Pd 4d": 0.13, "Zn 3d": 0.006}}, "structure": {"cell": {"a": 2.853, "c": 17.281}, "sites": [["V", "1a", 0, 0, 0], ["Pd", "1d", 0.5, 0.5, 0.5], ["Pd", "2h", 0.5, 0.5, 0.1068], ["Pd", "2h", 0.5, 0.5, 0.3033], ["Zn", "2g", 0, 0, 0.2052], ["Zn", "2g", 0, 0, 0.4017]], "relaxed_in": "r²SCAN", "starting_structure": "a calculated one from the Alexandria database"}, "ground_state": {"method": "r²SCAN", "program": "our DFT code", "energy_above_hull_meV_per_atom": 8, "magnetic_order": "antiferromagnetic"}, "notes_on_the_results": {"notes": ["Within 1.5 eV of the Fermi level the density of states, per eV and atom and averaged over about 0.1 eV, is highest (0.51) at +0.95 eV. Within 1.5 eV of the Fermi level it is lowest (0.30) at −0.10 eV.", "The rest of the states lies in shells that aren't named, such as most elements' outer s, or in no orbital, as between the atoms. At the Fermi level it is so large that the named shells are a poor description. Most metals' empty p shells aren't projected on, so their neighbours' counts and shares take in part of that weight."]}, "run_times": {"this_property": ["Our DFT code, r²SCAN single point with density of states (20 atoms, 216 k-points, 1,104-point k-mesh for the density of states, spin-polarised): 2.9 min on 16 vCPUs (AMD EPYC)."]}}